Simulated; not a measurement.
{"series": "dissociative adsorption, as the face changes (reaction: Si₂H₆(g) → SiH₃* + SiH₃*; crystal: Si; cover of the other sites: H; site's atoms: Ge and Ge)", "what_changes": "the face", "about": "These values are gathered from the members' own records, and the series may have further members that aren't given here. A pair of members is compared in the methods that have both. The methods disagree on it if two put it in opposite orders, each by more than any stated margin, and it's otherwise too close to tell if one is within that margin. Signs are counted likewise. A percentage is null where the mean size is within the margin. Agreement between methods doesn't show that they're right.", "quantities": [{"quantity": "the barrier from the lowest earlier minimum on the surface to the saddle, in eV", "methods_and_checks": [{"for": ["(001)-2×1 with rebonded SB steps, at two neighbouring rebonded atoms at a step's foot (bare Ge and bare Ge)", "(001)-2×1, at the two atoms of one dimer (bare Ge and bare Ge)"], "about": "Plane-wave PAW DFT on slabs in the DFT code, with no zero-point terms. A learned potential proposed the structures, r²SCAN+rVV10 converged them, and any other method is a single point on those. This sort of step missed our check against measurements. Against 3 measured activation energies of hydrides' and HCl's sticking on Si(001) and Ge(001), with zero-point terms added and the lowest of our mechanisms for each, r²SCAN+rVV10 was off by 0.33 eV on average (98% of their mean size), and too low in each. On the same structures the error was 0.26 eV (77%) in HSE06-D3(BJ), 0.21 eV (62%) in rev-vdW-DF2, 0.19 eV (57%) in RPBE. An apparent activation energy of sticking is only a rough measure of the saddle's energy from the gas. RPBE has no dispersion term, so can put a state that dispersion binds, as it does a large adsorbed molecule, far too high. The methods' agreement is therefore also counted without it."}, {"for": ["(110), at two bonded surface atoms (bare Ge and bare Ge)"], "about": "Plane-wave PAW DFT on slabs in the DFT code, with no zero-point terms. A learned potential proposed the structures, r²SCAN+rVV10 converged them, and any other method is a single point on those. This sort of step missed our check against measurements. Against 3 measured activation energies of hydrides' and HCl's sticking on Si(001) and Ge(001), with zero-point terms added and the lowest of our mechanisms for each, r²SCAN+rVV10 was off by 0.33 eV on average (98% of their mean size), and too low in each. On the same structures the error was 0.26 eV (77%) in HSE06-D3(BJ), 0.21 eV (62%) in rev-vdW-DF2, 0.19 eV (57%) in RPBE. An apparent activation energy of sticking is only a rough measure of the saddle's energy from the gas. RPBE has no dispersion term, so can put a state that dispersion binds, as it does a large adsorbed molecule, far too high. The methods' agreement is therefore also counted without it. A value “on a cluster” is a hybrid's on the slab, corrected to the named method on a cluster that is cut from it, and so isn't independent of that hybrid's."}], "members": [{"member": "(001)-2×1 with rebonded SB steps, at two neighbouring rebonded atoms at a step's foot (bare Ge and bare Ge)", "r²SCAN+rVV10": 0.29, "HSE06-D3(BJ)": 0.33, "rev-vdW-DF2": 0.33, "RPBE": 0.45}, {"member": "(001)-2×1, at the two atoms of one dimer (bare Ge and bare Ge)", "r²SCAN+rVV10": 0.82, "HSE06-D3(BJ)": 0.84, "rev-vdW-DF2": 0.88, "RPBE": 0.94, "ωB97M-V": 1.0}, {"member": "(110), at two bonded surface atoms (bare Ge and bare Ge)", "r²SCAN+rVV10": 0.75, "CCSD(T) on a cluster": 0.89, "HSE06-D3(BJ)": 0.76, "rev-vdW-DF2": 0.85, "RPBE": 0.94, "ωB97M-V on a cluster": 0.9}], "agreement": {"margin": 0.03, "all methods but RPBE and CCSD(T) on a cluster and ωB97M-V on a cluster": {"on_each_member's_sign": {"agree": 3, "disagree": 0}, "on_each_pair's_order": {"agree": 2, "disagree": 0, "too_close_to_tell": 1}}, "all methods": {"on_each_member's_sign": {"agree": 3, "disagree": 0}, "on_each_pair's_order": {"agree": 2, "disagree": 0, "too_close_to_tell": 1}}, "HSE06-D3(BJ) against r²SCAN+rVV10": {"on_each_member's_sign": {"agree": 3, "disagree": 0}, "on_each_pair's_order": {"agree": 3, "disagree": 0}, "mean_difference": 0.0233, "mean_absolute_difference_as_percent_of_the_mean_size": 3.8, "mean_absolute_difference_in_changes_between_members_as_percent_of_their_mean_size": 5.7}, "rev-vdW-DF2 against r²SCAN+rVV10": {"on_each_member's_sign": {"agree": 3, "disagree": 0}, "on_each_pair's_order": {"agree": 2, "disagree": 0, "too_close_to_tell": 1}, "mean_difference": 0.0667, "mean_absolute_difference_as_percent_of_the_mean_size": 10.8, "mean_absolute_difference_in_changes_between_members_as_percent_of_their_mean_size": 11.3}, "RPBE against r²SCAN+rVV10": {"on_each_member's_sign": {"agree": 3, "disagree": 0}, "on_each_pair's_order": {"agree": 2, "disagree": 0, "too_close_to_tell": 1}, "mean_difference": 0.157, "mean_absolute_difference_as_percent_of_the_mean_size": 25.3, "mean_absolute_difference_in_changes_between_members_as_percent_of_their_mean_size": 13.2}}}, {"quantity": "the largest rise on the whole way from the reactants to the products, any desorption included, in eV", "methods_and_checks": [{"for": ["(001)-2×1 with rebonded SB steps, at two neighbouring rebonded atoms at a step's foot (bare Ge and bare Ge)", "(001)-2×1, at the two atoms of one dimer (bare Ge and bare Ge)"], "about": "Plane-wave PAW DFT on slabs in the DFT code, with no zero-point terms. A learned potential proposed the structures, r²SCAN+rVV10 converged them, and any other method is a single point on those. This sort of step missed our check against measurements. Against 3 measured activation energies of hydrides' and HCl's sticking on Si(001) and Ge(001), with zero-point terms added and the lowest of our mechanisms for each, r²SCAN+rVV10 was off by 0.33 eV on average (98% of their mean size), and too low in each. On the same structures the error was 0.26 eV (77%) in HSE06-D3(BJ), 0.21 eV (62%) in rev-vdW-DF2, 0.19 eV (57%) in RPBE. An apparent activation energy of sticking is only a rough measure of the saddle's energy from the gas. RPBE has no dispersion term, so can put a state that dispersion binds, as it does a large adsorbed molecule, far too high. The methods' agreement is therefore also counted without it."}, {"for": ["(110), at two bonded surface atoms (bare Ge and bare Ge)"], "about": "Plane-wave PAW DFT on slabs in the DFT code, with no zero-point terms. A learned potential proposed the structures, r²SCAN+rVV10 converged them, and any other method is a single point on those. This sort of step missed our check against measurements. Against 3 measured activation energies of hydrides' and HCl's sticking on Si(001) and Ge(001), with zero-point terms added and the lowest of our mechanisms for each, r²SCAN+rVV10 was off by 0.33 eV on average (98% of their mean size), and too low in each. On the same structures the error was 0.26 eV (77%) in HSE06-D3(BJ), 0.21 eV (62%) in rev-vdW-DF2, 0.19 eV (57%) in RPBE. An apparent activation energy of sticking is only a rough measure of the saddle's energy from the gas. RPBE has no dispersion term, so can put a state that dispersion binds, as it does a large adsorbed molecule, far too high. The methods' agreement is therefore also counted without it. A value “on a cluster” is a hybrid's on the slab, corrected to the named method on a cluster that is cut from it, and so isn't independent of that hybrid's."}], "members": [{"member": "(001)-2×1 with rebonded SB steps, at two neighbouring rebonded atoms at a step's foot (bare Ge and bare Ge)", "r²SCAN+rVV10": 0.29, "HSE06-D3(BJ)": 0.33, "rev-vdW-DF2": 0.33, "RPBE": 0.53}, {"member": "(001)-2×1, at the two atoms of one dimer (bare Ge and bare Ge)", "r²SCAN+rVV10": 0.82, "HSE06-D3(BJ)": 0.84, "rev-vdW-DF2": 0.88, "RPBE": 1.11, "ωB97M-V": 1.0}, {"member": "(110), at two bonded surface atoms (bare Ge and bare Ge)", "r²SCAN+rVV10": 0.75, "CCSD(T) on a cluster": 0.89, "HSE06-D3(BJ)": 0.76, "rev-vdW-DF2": 0.85, "RPBE": 1.18, "ωB97M-V on a cluster": 0.9}], "agreement": {"margin": 0.03, "all methods but RPBE and CCSD(T) on a cluster and ωB97M-V on a cluster": {"on_each_member's_sign": {"agree": 3, "disagree": 0}, "on_each_pair's_order": {"agree": 2, "disagree": 0, "too_close_to_tell": 1}}, "all methods": {"on_each_member's_sign": {"agree": 3, "disagree": 0}, "on_each_pair's_order": {"agree": 2, "disagree": 1}}, "HSE06-D3(BJ) against r²SCAN+rVV10": {"on_each_member's_sign": {"agree": 3, "disagree": 0}, "on_each_pair's_order": {"agree": 3, "disagree": 0}, "mean_difference": 0.0233, "mean_absolute_difference_as_percent_of_the_mean_size": 3.8, "mean_absolute_difference_in_changes_between_members_as_percent_of_their_mean_size": 5.7}, "rev-vdW-DF2 against r²SCAN+rVV10": {"on_each_member's_sign": {"agree": 3, "disagree": 0}, "on_each_pair's_order": {"agree": 2, "disagree": 0, "too_close_to_tell": 1}, "mean_difference": 0.0667, "mean_absolute_difference_as_percent_of_the_mean_size": 10.8, "mean_absolute_difference_in_changes_between_members_as_percent_of_their_mean_size": 11.3}, "RPBE against r²SCAN+rVV10": {"on_each_member's_sign": {"agree": 3, "disagree": 0}, "on_each_pair's_order": {"agree": 2, "disagree": 1}, "mean_difference": 0.32, "mean_absolute_difference_as_percent_of_the_mean_size": 51.6, "mean_absolute_difference_in_changes_between_members_as_percent_of_their_mean_size": 35.8}}}, {"quantity": "the saddle's energy from the gas, in eV", "methods_and_checks": [{"for": ["(001)-2×1 with rebonded SB steps, at two neighbouring rebonded atoms at a step's foot (bare Ge and bare Ge)", "(001)-2×1, at the two atoms of one dimer (bare Ge and bare Ge)"], "about": "Plane-wave PAW DFT on slabs in the DFT code, with no zero-point terms. A learned potential proposed the structures, r²SCAN+rVV10 converged them, and any other method is a single point on those. This sort of step missed our check against measurements. Against 3 measured activation energies of hydrides' and HCl's sticking on Si(001) and Ge(001), with zero-point terms added and the lowest of our mechanisms for each, r²SCAN+rVV10 was off by 0.33 eV on average (98% of their mean size), and too low in each. On the same structures the error was 0.26 eV (77%) in HSE06-D3(BJ), 0.21 eV (62%) in rev-vdW-DF2, 0.19 eV (57%) in RPBE. An apparent activation energy of sticking is only a rough measure of the saddle's energy from the gas. RPBE has no dispersion term, so can put a state that dispersion binds, as it does a large adsorbed molecule, far too high. The methods' agreement is therefore also counted without it."}, {"for": ["(110), at two bonded surface atoms (bare Ge and bare Ge)"], "about": "Plane-wave PAW DFT on slabs in the DFT code, with no zero-point terms. A learned potential proposed the structures, r²SCAN+rVV10 converged them, and any other method is a single point on those. This sort of step missed our check against measurements. Against 3 measured activation energies of hydrides' and HCl's sticking on Si(001) and Ge(001), with zero-point terms added and the lowest of our mechanisms for each, r²SCAN+rVV10 was off by 0.33 eV on average (98% of their mean size), and too low in each. On the same structures the error was 0.26 eV (77%) in HSE06-D3(BJ), 0.21 eV (62%) in rev-vdW-DF2, 0.19 eV (57%) in RPBE. An apparent activation energy of sticking is only a rough measure of the saddle's energy from the gas. RPBE has no dispersion term, so can put a state that dispersion binds, as it does a large adsorbed molecule, far too high. The methods' agreement is therefore also counted without it. A value “on a cluster” is a hybrid's on the slab, corrected to the named method on a cluster that is cut from it, and so isn't independent of that hybrid's."}], "members": [{"member": "(001)-2×1 with rebonded SB steps, at two neighbouring rebonded atoms at a step's foot (bare Ge and bare Ge)", "r²SCAN+rVV10": -0.15, "HSE06-D3(BJ)": -0.32, "rev-vdW-DF2": -0.28, "RPBE": 0.53}, {"member": "(001)-2×1, at the two atoms of one dimer (bare Ge and bare Ge)", "r²SCAN+rVV10": 0.39, "HSE06-D3(BJ)": 0.25, "rev-vdW-DF2": 0.5, "RPBE": 1.11, "ωB97M-V": 0.46}, {"member": "(110), at two bonded surface atoms (bare Ge and bare Ge)", "r²SCAN+rVV10": 0.34, "CCSD(T) on a cluster": 0.44, "HSE06-D3(BJ)": 0.17, "rev-vdW-DF2": 0.46, "RPBE": 1.18, "ωB97M-V on a cluster": 0.39}], "agreement": {"margin": 0.03, "all methods but RPBE and CCSD(T) on a cluster and ωB97M-V on a cluster": {"on_each_member's_sign": {"agree": 3, "disagree": 0}, "on_each_pair's_order": {"agree": 3, "disagree": 0}}, "all methods": {"on_each_member's_sign": {"agree": 2, "disagree": 1}, "on_each_pair's_order": {"agree": 2, "disagree": 1}}, "HSE06-D3(BJ) against r²SCAN+rVV10": {"on_each_member's_sign": {"agree": 3, "disagree": 0}, "on_each_pair's_order": {"agree": 3, "disagree": 0}, "mean_difference": -0.16, "mean_absolute_difference_as_percent_of_the_mean_size": 54.5, "mean_absolute_difference_in_changes_between_members_as_percent_of_their_mean_size": 5.6}, "rev-vdW-DF2 against r²SCAN+rVV10": {"on_each_member's_sign": {"agree": 3, "disagree": 0}, "on_each_pair's_order": {"agree": 3, "disagree": 0}, "mean_difference": 0.0333, "mean_absolute_difference_as_percent_of_the_mean_size": 40.9, "mean_absolute_difference_in_changes_between_members_as_percent_of_their_mean_size": 46.3}, "RPBE against r²SCAN+rVV10": {"on_each_member's_sign": {"agree": 2, "disagree": 1}, "on_each_pair's_order": {"agree": 2, "disagree": 1}, "mean_difference": 0.747, "mean_absolute_difference_as_percent_of_the_mean_size": 254.5, "mean_absolute_difference_in_changes_between_members_as_percent_of_their_mean_size": 29.6}}}, {"quantity": "the adsorption energy, in eV", "methods_and_checks": [{"for": ["(001)-2×1 with rebonded SB steps, at two neighbouring rebonded atoms at a step's foot (bare Ge and bare Ge)", "(001)-2×1, at the two atoms of one dimer (bare Ge and bare Ge)"], "about": "Plane-wave PAW DFT on slabs in the DFT code, with no zero-point terms. A learned potential proposed the structures, r²SCAN+rVV10 converged them, and any other method is a single point on those. This sort of step missed our check against measurements. Against 3 measured activation energies of hydrides' and HCl's sticking on Si(001) and Ge(001), with zero-point terms added and the lowest of our mechanisms for each, r²SCAN+rVV10 was off by 0.33 eV on average (98% of their mean size), and too low in each. On the same structures the error was 0.26 eV (77%) in HSE06-D3(BJ), 0.21 eV (62%) in rev-vdW-DF2, 0.19 eV (57%) in RPBE. An apparent activation energy of sticking is only a rough measure of the saddle's energy from the gas. RPBE has no dispersion term, so can put a state that dispersion binds, as it does a large adsorbed molecule, far too high. The methods' agreement is therefore also counted without it."}, {"for": ["(110), at two bonded surface atoms (bare Ge and bare Ge)"], "about": "Plane-wave PAW DFT on slabs in the DFT code, with no zero-point terms. A learned potential proposed the structures, r²SCAN+rVV10 converged them, and any other method is a single point on those. This sort of step missed our check against measurements. Against 3 measured activation energies of hydrides' and HCl's sticking on Si(001) and Ge(001), with zero-point terms added and the lowest of our mechanisms for each, r²SCAN+rVV10 was off by 0.33 eV on average (98% of their mean size), and too low in each. On the same structures the error was 0.26 eV (77%) in HSE06-D3(BJ), 0.21 eV (62%) in rev-vdW-DF2, 0.19 eV (57%) in RPBE. An apparent activation energy of sticking is only a rough measure of the saddle's energy from the gas. RPBE has no dispersion term, so can put a state that dispersion binds, as it does a large adsorbed molecule, far too high. The methods' agreement is therefore also counted without it. A value “on a cluster” is a hybrid's on the slab, corrected to the named method on a cluster that is cut from it, and so isn't independent of that hybrid's."}], "members": [{"member": "(001)-2×1 with rebonded SB steps, at two neighbouring rebonded atoms at a step's foot (bare Ge and bare Ge)", "r²SCAN+rVV10": -0.44, "HSE06-D3(BJ)": -0.64, "rev-vdW-DF2": -0.61, "RPBE": 0.08}, {"member": "(001)-2×1, at the two atoms of one dimer (bare Ge and bare Ge)", "r²SCAN+rVV10": -0.43, "HSE06-D3(BJ)": -0.58, "rev-vdW-DF2": -0.39, "RPBE": 0.17, "ωB97M-V": -0.54}, {"member": "(110), at two bonded surface atoms (bare Ge and bare Ge)", "r²SCAN+rVV10": -0.41, "CCSD(T) on a cluster": -0.45, "HSE06-D3(BJ)": -0.58, "rev-vdW-DF2": -0.39, "RPBE": 0.24, "ωB97M-V on a cluster": -0.5}], "agreement": {"margin": 0.03, "all methods but RPBE and CCSD(T) on a cluster and ωB97M-V on a cluster": {"on_each_member's_sign": {"agree": 3, "disagree": 0}, "on_each_pair's_order": {"agree": 0, "disagree": 0, "too_close_to_tell": 3}}, "all methods": {"on_each_member's_sign": {"agree": 0, "disagree": 3}, "on_each_pair's_order": {"agree": 0, "disagree": 0, "too_close_to_tell": 3}}, "HSE06-D3(BJ) against r²SCAN+rVV10": {"on_each_member's_sign": {"agree": 3, "disagree": 0}, "on_each_pair's_order": {"agree": 0, "disagree": 0, "too_close_to_tell": 3}, "mean_difference": -0.173, "mean_absolute_difference_as_percent_of_the_mean_size": 40.6, "mean_absolute_difference_in_changes_between_members_as_percent_of_their_mean_size": null}, "rev-vdW-DF2 against r²SCAN+rVV10": {"on_each_member's_sign": {"agree": 3, "disagree": 0}, "on_each_pair's_order": {"agree": 0, "disagree": 0, "too_close_to_tell": 3}, "mean_difference": -0.0367, "mean_absolute_difference_as_percent_of_the_mean_size": 18.0, "mean_absolute_difference_in_changes_between_members_as_percent_of_their_mean_size": null}, "RPBE against r²SCAN+rVV10": {"on_each_member's_sign": {"agree": 0, "disagree": 3}, "on_each_pair's_order": {"agree": 0, "disagree": 0, "too_close_to_tell": 3}, "mean_difference": 0.59, "mean_absolute_difference_as_percent_of_the_mean_size": 138.3, "mean_absolute_difference_in_changes_between_members_as_percent_of_their_mean_size": null}}}, {"quantity": "the reaction energy, in eV", "methods_and_checks": [{"for": ["(001)-2×1 with rebonded SB steps, at two neighbouring rebonded atoms at a step's foot (bare Ge and bare Ge)", "(001)-2×1, at the two atoms of one dimer (bare Ge and bare Ge)"], "about": "Plane-wave PAW DFT on slabs in the DFT code, with no zero-point terms. A learned potential proposed the structures, r²SCAN+rVV10 converged them, and any other method is a single point on those. This sort of step missed our check against measurements. Against 3 measured activation energies of hydrides' and HCl's sticking on Si(001) and Ge(001), with zero-point terms added and the lowest of our mechanisms for each, r²SCAN+rVV10 was off by 0.33 eV on average (98% of their mean size), and too low in each. On the same structures the error was 0.26 eV (77%) in HSE06-D3(BJ), 0.21 eV (62%) in rev-vdW-DF2, 0.19 eV (57%) in RPBE. An apparent activation energy of sticking is only a rough measure of the saddle's energy from the gas. RPBE has no dispersion term, so can put a state that dispersion binds, as it does a large adsorbed molecule, far too high. The methods' agreement is therefore also counted without it."}, {"for": ["(110), at two bonded surface atoms (bare Ge and bare Ge)"], "about": "Plane-wave PAW DFT on slabs in the DFT code, with no zero-point terms. A learned potential proposed the structures, r²SCAN+rVV10 converged them, and any other method is a single point on those. This sort of step missed our check against measurements. Against 3 measured activation energies of hydrides' and HCl's sticking on Si(001) and Ge(001), with zero-point terms added and the lowest of our mechanisms for each, r²SCAN+rVV10 was off by 0.33 eV on average (98% of their mean size), and too low in each. On the same structures the error was 0.26 eV (77%) in HSE06-D3(BJ), 0.21 eV (62%) in rev-vdW-DF2, 0.19 eV (57%) in RPBE. An apparent activation energy of sticking is only a rough measure of the saddle's energy from the gas. RPBE has no dispersion term, so can put a state that dispersion binds, as it does a large adsorbed molecule, far too high. The methods' agreement is therefore also counted without it. A value “on a cluster” is a hybrid's on the slab, corrected to the named method on a cluster that is cut from it, and so isn't independent of that hybrid's."}], "members": [{"member": "(001)-2×1 with rebonded SB steps, at two neighbouring rebonded atoms at a step's foot (bare Ge and bare Ge)", "r²SCAN+rVV10": -2.35, "HSE06-D3(BJ)": -2.58, "rev-vdW-DF2": -2.24, "RPBE": -1.62}, {"member": "(001)-2×1, at the two atoms of one dimer (bare Ge and bare Ge)", "r²SCAN+rVV10": -2.25, "HSE06-D3(BJ)": -2.44, "rev-vdW-DF2": -1.96, "RPBE": -1.33, "ωB97M-V": -2.42}, {"member": "(110), at two bonded surface atoms (bare Ge and bare Ge)", "r²SCAN+rVV10": -2.08, "CCSD(T) on a cluster": -2.28, "HSE06-D3(BJ)": -2.29, "rev-vdW-DF2": -1.76, "RPBE": -0.91, "ωB97M-V on a cluster": -2.27}], "agreement": {"margin": 0.03, "all methods but RPBE and CCSD(T) on a cluster and ωB97M-V on a cluster": {"on_each_member's_sign": {"agree": 3, "disagree": 0}, "on_each_pair's_order": {"agree": 3, "disagree": 0}}, "all methods": {"on_each_member's_sign": {"agree": 3, "disagree": 0}, "on_each_pair's_order": {"agree": 3, "disagree": 0}}, "HSE06-D3(BJ) against r²SCAN+rVV10": {"on_each_member's_sign": {"agree": 3, "disagree": 0}, "on_each_pair's_order": {"agree": 3, "disagree": 0}, "mean_difference": -0.21, "mean_absolute_difference_as_percent_of_the_mean_size": 9.4, "mean_absolute_difference_in_changes_between_members_as_percent_of_their_mean_size": 14.8}, "rev-vdW-DF2 against r²SCAN+rVV10": {"on_each_member's_sign": {"agree": 3, "disagree": 0}, "on_each_pair's_order": {"agree": 3, "disagree": 0}, "mean_difference": 0.24, "mean_absolute_difference_as_percent_of_the_mean_size": 10.8, "mean_absolute_difference_in_changes_between_members_as_percent_of_their_mean_size": 77.8}, "RPBE against r²SCAN+rVV10": {"on_each_member's_sign": {"agree": 3, "disagree": 0}, "on_each_pair's_order": {"agree": 3, "disagree": 0}, "mean_difference": 0.94, "mean_absolute_difference_as_percent_of_the_mean_size": 42.2, "mean_absolute_difference_in_changes_between_members_as_percent_of_their_mean_size": 163.0}}}]}